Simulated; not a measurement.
{"formula": "AgF2", "space_group": "Pbca", "property": "electric field gradients and quadrupole couplings", "method": {"name": "r²SCAN", "program": "dft", "known_error": "In our tests on 74 crystals, none a known magnet or with a U, 83 quadrupole couplings lay typically 10% from the measured ones, but small ones can be far off, and in four salts with nearly degenerate d orbitals Fe's Mössbauer splittings were mostly 1.6 to 3 times too large."}, "notes": ["The gradients are for atoms at rest. Vzz is the tensor's principal value of largest size.", "The gradients are those of the magnetic state, whose order, uneven filling of the orbitals or slight distortion can give a site a gradient or an asymmetry that the structure's symmetry forbids. Where it makes a site's atoms differ, the largest is given.", "The remaining notes are on the crystal's structure and ground state.", "r²SCAN can choose the wrong magnetic order, or give one to a crystal that really has none."], "caution": "The crystal's structure or ground state is in some doubt; see the notes after the results.", "structure": {"cell": {"a": 5.145, "b": 5.622, "c": 5.782}, "sites": [["Ag", "4a", 0, 0, 0], ["F", "8c", 0.1872, 0.1978, 0.37]], "relaxed_in": "r²SCAN", "starting_structure": "a measured one from the Crystallography Open Database"}, "values": {"sites": {"Ag": {"Vzz_1e21_V_per_m2": -13.1, "asymmetry": 0.09, "Vzz_axis": "at 84° to its shortest bond (to F)"}, "F": {"Vzz_1e21_V_per_m2": 14.3, "asymmetry": 0.54}}}, "ground_state": {"method": "r²SCAN", "program": "dft", "energy_above_hull_meV_per_atom": 0, "magnetic_order": "antiferromagnetic"}, "notes_on_the_results": {"notes": ["By Löwdin's projections, Ag's d orbitals hold 9.36 electrons, and dxy + dx²−y² − (dxz + dyz)/2 − dz² is −0.53, with z along the axis of Vzz. These counts move charge from anions to cations, so they compare only between sites with like neighbours, and to about 0.03 electron. A positive imbalance makes Vzz more positive, but uneven p orbitals, which aren't counted, often outweigh it.", "The remaining notes are on the crystal's structure and ground state.", "Without a U, the gap in r²SCAN of a compound with moments on an open d shell can be several times too narrow."]}, "run_times": {"this_property": ["r²SCAN single point with electric field gradients (12 atoms, 240 k-points, spin-polarised): 30 s on 16 vCPUs (AMD EPYC).", "r²SCAN single point (12 atoms, 240 k-points, spin-polarised): 36 s on 16 vCPUs (AMD EPYC).", "Together these used 18 vCPU-minutes."]}}